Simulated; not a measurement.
{"formula": "C10H16N6NiO6", "space_group": "P2_1/c", "property": "relaxed structure and formation energy", "method": {"name": "r²SCAN+rVV10", "program": "dft", "known_error": "On molecular and organic crystals with hydrogen in our tests, none with a Hubbard U, it put 14 formation energies 0.1 eV per atom below their measured enthalpies, and made volumes 5% too small, on average. Its competing phases and elements may have used any of our builds. Put on one zero, their energies agreed within 0.13 meV per atom in nine of ten, but about one magnetic run in fifty ended in another state."}, "notes": ["The hull is built from a list of measured and predicted phases of these elements, in the same method. Most of those were relaxed by a learned potential and then loosely by DFT, which in a few left the potential's cell as it was.", "In our tests the cohesive energies of 22 transition metals missed by 0.4 eV per atom on average, and a compound carries its elements' errors in proportion.", "The formation energy leaves out zero-point energy, which matters with so much hydrogen, and in our tests those of compounds rich in N–H bonds lay 0.06 to 0.19 eV per atom below their measured enthalpies.", "The cohesive energy is relative to free atoms, and not to free molecules.", "An organic compound can lie far above the hull and still keep, since its bonds change only over high barriers.", "The groups are judged by their atoms' distances, and leave out bonds to metals.", "A label such as C1 counts that element's sites, in the structure's order.", "The formation energy is relative to ferromagnetic fcc Ni, graphite, O₂ molecules, N₂ molecules and H₂ molecules.", "Our list of phases has no other structure of this formula, so none was compared.", "Without a U, the gap in r²SCAN+rVV10 of a compound with moments on an open d shell can be several times too narrow.", "r²SCAN+rVV10 can choose the wrong magnetic order, or give one to a crystal that really has none."], "caution": "Some of these results are doubtful; see the notes after them.", "values": {"formation_energy_eV_per_atom": -0.24, "energy_above_hull_meV_per_atom": 352, "cohesive_energy_eV_per_atom": 4.48, "band_gap_eV": 1.48, "gap_is_direct": true, "least_direct_gap_eV": 1.48, "density_g_per_cm3": 1.7, "volume_Å3_per_atom": 9.38, "magnetic_order": "ferromagnetic", "kind_of_order_is_decided_in_this_method": false, "net_moment_μB_per_formula_unit": 2.0, "covalent_groups_of_non_metals_per_formula_unit": {"C4H4N3O2": 2, "CH4O": 2}, "dimensions_of_bonding": 0, "is_polar": false, "nearest_neighbours_Å": {"O–H": 0.99, "N–H": 1.02, "C–H": 1.08, "C–N": 1.16, "O–N": 1.27, "C–O": 1.32, "Ni–N": 2.01}, "neighbours": {"Ni": "4 N (2 at 2.01 and 2 at 2.05 Å) and 2 O at 2.14 Å [NiN₄O₂ octahedron, angles 81 to 99°]", "C1": "1 N at 1.33 Å and 2 C at 1.41 and 1.46 Å", "C2": "1 N at 1.16 Å and 1 C at 1.41 Å (N–C–C 178°)", "C3": "1 N at 1.28 Å, 1 O at 1.32 Å and 1 C at 1.46 Å", "C4 and C5": "3 H at 1.08 to 1.09 Å and 1 O at 1.44 Å", "O1": "2 C at 1.32 and 1.44 Å (116° apart)", "O2": "1 H at 0.99 Å, 1 C at 1.44 Å and 1 Ni at 2.14 Å (C–O–Ni 119°)", "O3": "1 N at 1.27 Å", "N1": "1 O at 1.27 Å, 1 C at 1.33 Å (O–N–C 120°) and 1 Ni at 2.05 Å", "N2": "1 H at 1.02 Å, 1 C at 1.28 Å and 1 Ni at 2.01 Å (C–N–Ni 113°)", "N3": "1 C at 1.16 Å", "H1, H2, H4, H5, H7 and H8": "1 C at 1.08 to 1.09 Å", "H3": "1 N at 1.02 Å, facing 1 O at 2.19 Å (N–H···O 142°)", "H6": "1 O at 0.99 Å, facing 1 O at 1.69 Å (O–H···O 174°)"}, "lowest_mixture_of_other_formulas": [{"formula": "NH4CH2O2N", "space_group": "Ibam", "share_of_atoms": 0.705, "formation_energy_eV_per_atom": -0.731, "structure_is_from": "the Materials Project"}, {"formula": "C", "share_of_atoms": 0.179}, {"formula": "C3H6N6", "space_group": "P2_1/c", "share_of_atoms": 0.064, "formation_energy_eV_per_atom": -0.23}, {"formula": "NiO", "space_group": "Fm-3m", "share_of_atoms": 0.051, "formation_energy_eV_per_atom": -1.214, "structure_is_from": "the Materials Project"}], "energy_above_that_mixture_meV_per_atom": 352}, "structure": {"cell": {"a": 5.242, "b": 15.88, "c": 8.907, "beta": 99.46}, "sites": [["Ni", "2a", 0, 0, 0], ["C", "4e", 0.0489, 0.1772, 0.031], ["C", "4e", 0.1257, 0.2382, 0.5206], ["C", "4e", 0.1381, 0.6504, 0.374], ["C", "4e", 0.2683, 0.5455, 0.826], ["C", "4e", 0.4113, 0.6902, 0.2018], ["O", "4e", 0.24, 0.7133, 0.3061], ["O", "4e", 0.3196, 0.5193, 0.6789], ["O", "4e", 0.333, 0.1311, 0.8861], ["N", "4e", 0.1548, 0.115, 0.9622], ["N", "4e", 0.1838, 0.5713, 0.3641], ["N", "4e", 0.1891, 0.1691, 0.5077], ["H", "4e", 0.1262, 0.5963, 0.8148], ["H", "4e", 0.193, 0.0088, 0.3792], ["H", "4e", 0.3247, 0.555, 0.3038], ["H", "4e", 0.304, 0.6556, 0.1059], ["H", "4e", 0.4481, 0.567, 0.8948], ["H", "4e", 0.4462, 0.5593, 0.6475], ["H", "4e", 0.4296, 0.1518, 0.2412], ["H", "4e", 0.485, 0.7491, 0.1643]], "relaxed_in": "r²SCAN+rVV10", "before_relaxation": {"source": "a measured one from the Crystallography Open Database", "space_group": "P2_1/c", "cell": {"a": 5.22, "b": 15.954, "c": 9.335, "beta": 98.22}, "sites": [["Ni", "2a", 0, 0, 0], ["C", "4e", 0.0535, 0.1768, 0.034], ["C", "4e", 0.1289, 0.2374, 0.5233], ["C", "4e", 0.1375, 0.6496, 0.3745], ["C", "4e", 0.2586, 0.5461, 0.8141], ["C", "4e", 0.4079, 0.6894, 0.2044], ["O", "4e", 0.2346, 0.7122, 0.3055], ["O", "4e", 0.3114, 0.5221, 0.672], ["O", "4e", 0.3378, 0.1339, 0.8902], ["N", "4e", 0.1591, 0.116, 0.9666], ["N", "4e", 0.188, 0.5715, 0.3688], ["N", "4e", 0.1897, 0.1692, 0.5111], ["H", "4e", 0.1253, 0.5898, 0.8048], ["H", "4e", 0.1975, 0.0028, 0.3629], ["H", "4e", 0.303, 0.5581, 0.3187], ["H", "4e", 0.3145, 0.6553, 0.1265], ["H", "4e", 0.4173, 0.5676, 0.871], ["H", "4e", 0.418, 0.5552, 0.6502], ["H", "4e", 0.4467, 0.1571, 0.2453], ["H", "4e", 0.4735, 0.7402, 0.1633]]}}, "measured": ["Measured at 123 K: a = 5.220 Å, b = 15.954 Å, c = 9.335 Å and β = 98.22° (Chesman et al., Chemical Communications (Cambridge, United Kingdom), 2007; COD 7102106). The relaxed volume is 5.0% smaller. In the measured cell, the relaxed fractional coordinates put every atom but H within 0.12 Å of its measured place, and every H within 0.26 Å. A measured place of H is often rough, above all where it was found with X-rays, which hardly see H and put it too near the atom that it is bonded to."], "notes_on_the_results": {"notes": ["DFT reaches this structure both by itself and after a learned potential has taken the relaxation's first steps. No distortion of lower symmetry was looked for, except any that an order of spins or orbitals brings, so the crystal may be unstable against one.", "Another state ties with parallel spins, which are shown by convention.", "The lowest orders that were compared lie within 1 meV per magnetic atom of each other, so in this method the crystal would order only below about 10 K, if at all, unless other pairs of spins couple more strongly.", "The strongest bonds, judged by their lengths, form separate NiC₁₀O₆N₆H₁₆ groups, and the shortest contact between those is O–H at 1.69 Å. Between atoms other than H it is O–O at 2.67 Å.", "The magnetic order is undecided, since the lowest states are too close to rank with confidence.", "The band gap is direct, at the zone-boundary point k = (0.5, 0, 0). Both edges of the gap belong to the majority spin. The valence bands are as high at Γ, to within 0.01 eV. Here k is in the reciprocal axes of the conventional cell."]}, "run_times": {"relaxation_and_ground_state": ["The learned potential PET-OMat, first guess at the structure, which DFT may not use (78 atoms): 34 s on 4 vCPUs (AMD EPYC).", "r²SCAN+rVV10 single point, 13 runs: from 5 s (78 atoms, 8 k-points, light settings) to 39 s (156 atoms, 8 k-points, spin-polarised, light settings) on 16 vCPUs, summing to 4.7 min.", "r²SCAN+rVV10 relaxation, 7 runs (spin-polarised): from 26 s (78 atoms, 12 k-points, 2 steps) to 2.1 min (78 atoms, 12 k-points, 17 steps) on 16 vCPUs, summing to 8.6 min.", "r²SCAN+rVV10 single point with band energies, 3 runs (78 atoms, 64 k-points, spin-polarised): from 88 s (bands at 10 k-points) to 2.2 min (bands at 21 k-points) on 16 vCPUs (Intel Xeon), summing to 5.7 min.", "Together these used 5.1 vCPU-hours."]}}